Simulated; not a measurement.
{"formula": "Rb2TcF6", "space_group": "P-3m1", "property": "refractive index and optical absorption", "method": {"name": "r²SCAN by independent particles, moved to HSE06's gap, without excitons, local fields, phonons or spin–orbit coupling", "program": "dft", "known_error": "We have no test on magnets, and in our tests on 54 other crystals with direct gaps over 1.2 eV, it missed the refractive index measured below the gap by 3% on average."}, "notes": ["In a magnet one shift for all transitions is crude, and those within an ion's own shell, which colour many such crystals, are missing.", "The onsets share the error of HSE06's gap. In our one test on a magnet of a 4d or 5d metal HSE06's gap was about 2 eV wider than the measured one, and in 44 magnetic insulators of 3d metals it missed by 0.7 eV on average.", "The remaining notes are on the crystal's structure and ground state.", "r²SCAN can choose the wrong magnetic order, or give one to a crystal that really has none."], "caution": "Some of these results are doubtful; see the notes after them.", "values": {"refractive_index_at_long_wavelengths": 1.54, "electronic_permittivity": 2.38, "refractive_index_at_589_nm": 1.56, "refractive_index_at_589_nm_by_polarisation": {"across c": 1.56, "along c": 1.54}, "birefringence_at_long_wavelengths": 0.023, "birefringence_at_589_nm": 0.024, "abbe_number": 63, "onset_of_direct_absorption_at_1_per_μm_eV": 4.52, "onset_above_band_gap_eV": 0.06, "onset_of_direct_absorption_at_10_per_μm_eV": 7.45, "direct_absorption_at_589_nm_per_μm": 0, "efficiency_of_an_ideal_solar_cell_0.5_μm_thick_by_direct_absorption_percent": 0.0}, "structure": {"cell": {"a": 5.981, "c": 4.759}, "sites": [["Rb", "2d", "1/3", "2/3", 0.2944], ["Tc", "1a", 0, 0, 0], ["F", "6i", 0.157, 0.843, 0.776]], "relaxed_in": "r²SCAN", "starting_structure": "a measured one from the Crystallography Open Database"}, "ground_state": {"method": "r²SCAN", "program": "dft", "energy_above_hull_meV_per_atom": 0, "magnetic_order": "antiferromagnetic"}, "notes_on_the_results": {"notes": ["Every transition is moved up by 1.62 eV, which makes the least direct gap 4.50 eV, as in HSE06. The band gap in HSE06 is 4.46 eV, and without phonons nothing is absorbed between the two.", "The transition across r²SCAN's least direct gap is forbidden or nearly so: its Kane energy 2|p|²/m is under 0.01 eV. No transition at that point up to 3.0 eV higher has a mean Kane energy of 1 eV.", "The polarisations' onsets lie close together: their spread, from where one reaches 1 per μm to where all do, is 0.02 eV.", "Up to 11 eV, the mean ε₂, smoothed, has peaks of 3.2 at 7.8 eV, 0.46 at 8.7 eV, 2.7 at 9.6 eV and 5.1 at 10.3 eV.", "The order of its spins splits polarisations that the given structure makes alike, so the spread of the onsets is unsure, and the birefringence may owe something to that order.", "The remaining notes are on the crystal's structure and ground state.", "Without a U, the gap in r²SCAN of a compound with moments on an open d shell can be several times too narrow."]}, "run_times": {"this_property": ["HSE06 single point with band energies (18 atoms, 30 k-points, bands at 7 k-points, spin-polarised): 43 s on 16 vCPUs (AMD EPYC).", "r²SCAN single point with independent-particle optics, 2 runs (18 atoms, 192 k-points, spin-polarised): 24 s (1 k-point for the optics, 41 empty bands) and 17 min (71 empty bands) on 16 vCPUs (AMD EPYC).", "Together these used 4.8 vCPU-hours."]}}